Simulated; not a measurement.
{"fragment": "cyclo[CH2CH2CH2CH2CH2]", "formula": "C5H10", "face": "hexagonal MoSi₂(10-11)", "about": "Part of a network of reactions for the thermal atomic layer deposition of MoSi2 on itself. The slab was cut from the crystal at rev-vdW-DF2's lattice (a = 4.612, c = 6.600 Å), and is 6.8 Å thick, with its lowest 45% of atoms held and Si outermost. In rev-vdW-DF2 it had the lowest surface energy, by only 0.7%, of 24 endings of 6 low-index faces that aren't polar, each in its smallest cell, at chemical potentials midway between those of the film's equilibria with its two neighbouring solids. In rev-vdW-DF2's tests of this slab with Cl, CO and an adatom, a finer k-mesh than the energies' moved an energy of adsorption by up to 0.02 eV (1.5%), a wider cell (where the site was the same) by 0.02 eV (1.3%), and more held layers by 0.03 eV (2.0%), where the percentages are of those energies' mean size. The solid MoSi2 of a cycle's reactions is the usual form, against which this one's static energy is +0.028 eV an atom in rev-vdW-DF2. The film is taken to be this form of the crystal, though it may grow in another, or be amorphous.", "method": "Plane-wave PAW DFT. rev-vdW-DF2 made the structures and vibrations, from starts that learned potentials proposed, and r²SCAN+rVV10, optB88-vdW and RPBE are single points on those structures. optB88-vdW is close kin to rev-vdW-DF2, so their agreement shows little, and RPBE has no dispersion, so it binds large fragments too weakly. A star marks what is adsorbed. Each fragment is alone in its cell on a clean face, where a film that grows is crowded and rough. Energies are electronic, with no zero-point energy unless they say so. The slab is Mo18Si42, with its lowest 27 atoms held, in a cell of 1.07 nm² by 25 Å, with a dipole correction. Its k-mesh is 2×2 shifted for structures and 3×3 for energies, which are extrapolated from a Gaussian smearing of 0.2 eV. Each energy had a search for lower electronic states. rev-vdW-DF2's also tested for a magnet, and the other methods have spin only where it found one. Free molecules and solids were relaxed in rev-vdW-DF2 too, in cells and meshes of their own, and each method has one cutoff for them and the slab. Atoms count as bonded within 1.22 times the sum of their covalent radii plus 0.1 Å, and hollows of different stacking aren't told apart. Wavenumbers are with the slab held still, so by the reduced mass the stretch of a bond to one of its atoms is too low, by up to about half where that atom is much the lighter.", "search": "The learned potential PET-MAD relaxed 112 starts, which were made by docking it at random sites. It then tried 96 changes to the lowest. Another learned potential relaxed 144 more starts. DFT relaxed 5 of the proposed structures.", "known_errors": ["Against 9 binding energies of H, O and small molecules on Ru, Rh and Ir, derived from measurements, the mean absolute error was 0.33 eV (29% of the mean size) in rev-vdW-DF2, 0.49 (43%) in r²SCAN+rVV10, 0.33 (29%) in optB88-vdW and 0.29 (25%) in RPBE. In rev-vdW-DF2, all of them were too strong. RPBE's error is mostly that of NH₃ and two alkanes, which it binds too weakly or not at all. In rev-vdW-DF2, 7 differences between them of over 0.2 eV (0.61 on average) were 25% off, and 100% had the right sign. So rev-vdW-DF2 missed our pass mark (0.2 eV and 25%, with differences under 50% off and 85% right in sign). Trends between faces are barely tested. No measured case had a halogen, a precursor or a large ligand, or was on Mo or a compound.", "A random 75 early fragments were searched again, about three times as hard and from another seed. In rev-vdW-DF2 that found a state over 0.1 eV lower (3% of a mean formation energy) in 6 of them, by at most 0.8 eV. The larger ones among them had had about 50 to 65 starts on PET-MAD, where later ones have 112."], "adsorption_energy_eV": {"reaction": "cyclo[CH2CH2CH2CH2CH2](g) → cyclo[CH2CH2CH2CH2CH2]*", "rev-vdW-DF2": -0.44, "r²SCAN+rVV10": -0.43, "optB88-vdW": -0.53, "RPBE": 0.21, "range": "0.74 eV, 184% of their mean size (0.10 eV without RPBE)", "signs": "differ, but only by RPBE's"}, "formation_energy_eV": {"reaction": "5 CH4(g) → cyclo[CH2CH2CH2CH2CH2]* + 5 H2(g)", "rev-vdW-DF2": 3.02, "r²SCAN+rVV10": 3.5, "optB88-vdW": 2.95, "RPBE": 4.32, "range": "1.37 eV, 40% of their mean size (0.55 eV without RPBE)", "signs": "agree"}, "desorption": {"about": "Whole, by detailed balance with an ideal gas, assuming that every collision sticks with no barrier, on 15 sites a nm². It may react sooner. The adsorbate's atoms vibrate harmonically on a rigid slab, with imaginary modes and those under 50 cm⁻¹ raised to that, which understates the entropy of what is loosely bound.", "°C": [200, 300, 400], "rev-vdW-DF2_zero_point_change_on_adsorbing_eV": -0.0, "free_energy_of_adsorption_at_10_Pa_eV": {"rev-vdW-DF2": [0.71, 0.94, 1.17], "r²SCAN+rVV10": [0.72, 0.95, 1.18], "optB88-vdW": [0.62, 0.85, 1.08]}, "log10_rate_constant_per_s": {"rev-vdW-DF2": [11.6, 12.2, 12.7], "r²SCAN+rVV10": [11.7, 12.3, 12.7], "optB88-vdW": [10.6, 11.4, 12.0], "range": [1.1, 0.9, 0.7]}, "unbound_at_this_structure_or_too_weakly_bound_for_a_rate_in": ["RPBE"]}, "in_rev-vdW-DF2": {"bonded": "no bond to the slab", "bonds_to_the_slab_Å": "none, and the nearest contact is 2.72 Å", "own_bonds_Å": {"C1–C4": 1.53, "C4–C7": 1.54, "C7–C10": 1.55, "C1–C13": 1.53, "C10–C13": 1.54}, "bader_charge_e": -0.05, "bader_charges_e": {"C1": 0.03, "C4": 0.04, "C7": 0.03, "C10": 0.03, "C13": 0.04}, "work_function_eV": {"clean": 5.07, "with_it": 4.9}, "largest_move_of_a_slab_atom_Å": 0.01, "wavenumbers_cm-1": "27 32 47 60 73 79 100 271 533 600 736 797 846 873 885 893 936 968 1012 1028 1134 1160 1174 1194 1233 1260 1270 1285 1296 1301 1421 1429 1432 1435 1455 2855 2891 2915 2927 2930 2963 2968 2977 2981 2994", "structure_Å": "C1 0.00 0.00 2.93; H2 -0.27 -1.00 3.31; H3 -0.06 -0.03 1.83; C4 -0.90 1.12 3.46; H5 -1.04 1.00 4.55; H6 -1.90 1.13 3.01; C7 -0.11 2.41 3.16; H8 -0.42 2.82 2.19; H9 -0.29 3.20 3.91; C10 1.39 1.98 3.11; H11 1.81 2.21 2.11; H12 2.01 2.53 3.84; C13 1.40 0.46 3.36; H14 1.54 0.25 4.43; H15 2.21 -0.05 2.82"}, "run_times": ["a search for a fragment's poses with the learned potential PET-MAD (75 atoms): 543 s on 16 vCPUs (Intel Xeon).", "relaxations with a learned potential, and not DFT (75 atoms): 27 s on one shared H100.", "rev-vdW-DF2 relaxation of a slab, 6 runs (60 to 75 atoms): 35 to 492 s each on 16 vCPUs (AMD EPYC, Intel Xeon).", "rev-vdW-DF2 single point on a slab, with a search for lower electronic states, 3 runs (60 to 75 atoms): 21 to 216 s each on 16 vCPUs (AMD EPYC, Intel Xeon).", "r²SCAN+rVV10 single point on a slab, with a search for lower electronic states, 2 runs (60 to 75 atoms): 94 to 140 s each on 16 vCPUs (Intel Xeon).", "optB88-vdW single point on a slab, with a search for lower electronic states, 2 runs (60 to 75 atoms): 32 to 38 s each on 16 vCPUs (AMD EPYC, Intel Xeon).", "RPBE single point on a slab, with a search for lower electronic states, 2 runs (60 to 75 atoms): 27 to 33 s each on 16 vCPUs (AMD EPYC, Intel Xeon).", "rev-vdW-DF2 force constants of an adsorbate by finite differences in the DFT code, 3 runs (75 atoms): 750 to 1,234 s each on 16 vCPUs (Intel Xeon)."]}